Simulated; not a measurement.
{"material": "amorphous SiO₂/largely crystalline HfO₂ with an oxide layer of 50% Ta and 50% Zr, at 10.9×10¹⁴ cations/cm²", "family": "thinner and thicker dipole layers between amorphous silica and largely crystalline hafnia", "design": {"dopant": "Ta", "codopant": "Zr", "share": 50, "cations": 12}, "added_cations_1e14_per_cm2": {"Ta": 5.44, "Zr": 5.44}, "method": "Learned potentials made this structure. NEP89 quenched the two films, and PET-MAD relaxed them, and then, with every mass set to 25 u, melted the middle of the stack at 5000 K, held it at 3200 K for 4.5 ps, cooled it to 1400 K in 9 ps and then to 100 K, and relaxed it. r²SCAN at 500 eV (PAW, Γ point, dipole correction) then relaxed it for up to 12 steps, towards 0.12 eV/Å. Atoms tagged 0 stayed where the potentials put them, and those tagged 2 moved as one body. The undoped stacks' and crystalline oxides' values were calculated beforehand in the DFT code, with the same PAW files. A threshold shift is the vacuum step of a blank, which is the same stack with a layer of HfO₂, less this stack's. The blank's layer has as many cations as this one. What HSE06 adds to the blank is taken from a blank with eight. No cell was tested for whether bonds still join the silica to the hafnia.", "check_against_measurements": "At this dose the method failed its check. With La, Al and Y, mean shifts from the blank were 0.37 V off, where predicting no shift gives 0.29, though the three came out in the measured order. From the stack with no layer, which wasn't the check's zero, they were 0.20 V off. The measured values were interpolated or scaled from other doses, and the other elements and quantities are unchecked at this one. Measured with Ta alone, in other stacks: about +0.1 V from a cap of unknown dose (Sato et al., VLSI Symposium 2008). No measured shift was compared for Zr.", "limits": "There is no silicon channel, gate metal or fixed charge, and the layer was put at the interface by hand. The potentials have no explicit long-range electrostatics. PET-MAD's energies favour large dipoles more than r²SCAN's do, so it probably exaggerates differences between layers. The slab's free faces can set its gap. The melt's height is fixed by an assumed volume for each oxide, which the added thickness mostly repeats.", "note": "This is one small glass. Its step scatters from glass to glass by 0.6 to 1.2 V, depending on the layer, so only the mean of many is a prediction. A state's shares are as the DFT code divides it among the atoms, and another division would give other shares.", "zero_of_the_shifts": "The blank only adds HfO₂ to HfO₂, which should shift nothing, yet its vacuum step lies 0.41 ± 0.05 V from that of the stack with no layer, for an unknown cause. So the zero of these shifts is unsure by about that much, and those from the blank were mostly more negative than the measured ones. This layer's mean shift is negative from the blank and positive from the stack with no layer, so the calculation doesn't show which way it moves a threshold.", "threshold_shift_of_all_cells_V": {"mean": -0.177, "standard_error": 0.065, "cells": 128, "mean_from_the_stack_with_no_layer": 0.232}, "r2SCAN": {"vacuum_step_hafnia_less_silica_eV": 0.493, "slab_gap_eV": 3.02, "highest_filled_state_shares": {"O": 0.95, "Si": 0.0, "Hf": 0.05, "Zr": 0.0, "Ta": 0.0}, "lowest_empty_state_shares": {"O": 0.43, "Si": 0.21, "Hf": 0.0, "Zr": 0.02, "Ta": 0.35}, "threshold_shift_V": -1.891, "largest_force_left_eV_per_angstrom": 0.112, "dopants": {"Ta": {"effective_coordination_number": 4.73, "oxygen_bond_angstrom": 1.916, "share_of_its_oxygens_on_Si": 0.25, "share_of_its_oxygens_on_Hf": 0.29}, "Zr": {"effective_coordination_number": 5.47, "oxygen_bond_angstrom": 2.1, "share_of_its_oxygens_on_Si": 0.2, "share_of_its_oxygens_on_Hf": 0.57}}, "Si_O_Si_bridges": 42, "oxygens_on_one_Si": 11, "O_O_bonds": 0}, "structure_from_the_learned_potentials": {"cell_angstrom": [10.5, 10.5, 31.0], "elements": "O Si O O O Si Si Si Si O O Si O O Si O O Si O O O Si O O O O O Si Si Si O O O O O Si O Si O Si O O O Si Si O O O Si Si O O Si O Si O O O O O O Si O O Si O O O O O O Si Hf O O Hf O Hf O Hf O O Hf O Hf O O O O O Hf Hf Hf O O Hf O O O Hf O Hf O Hf O O O O Hf Hf Hf Hf O Hf O O O Hf O O O O O Hf O Hf O O O O Hf O O O O Hf O O O O O Hf O O O O O O O O O O O O Zr O O O Zr Zr O O O O O O O O Zr Zr O Ta Ta O O Zr Ta O O Ta O Ta Ta", "tags": "000101101000011110101101111000110100010111000001100111101000011001010111222211211122221111112221221122221111221112222112212122111112211121222211111111111111111111111111111111111111111", "positions_angstrom": [[9.705, 2.914, 5.284], [5.353, 4.503, 6.695], [2.316, 9.972, 5.809], [5.74, 3.707, 10.616], [0.91, 6.389, 7.625], [0.442, 6.172, 14.719], [5.182, 0.362, 11.879], [0.956, 6.766, 6.025], [3.002, 7.2, 11.461], [6.154, 0.969, 7.89], [7.594, 1.298, 5.722], [10.492, 2.656, 8.434], [0.578, 3.699, 7.339], [8.995, 7.24, 10.665], [6.357, 3.241, 12.086], [1.914, 7.054, 10.205], [2.224, 10.108, 10.198], [9.18, 1.547, 6.061], [5.269, 0.067, 10.28], [6.654, 5.392, 6.315], [2.754, 3.2, 11.159], [2.349, 10.057, 11.85], [1.204, 1.643, 8.812], [0.95, 0.097, 12.422], [9.704, 5.113, 14.853], [6.126, 1.628, 12.187], [10.494, 7.175, 13.567], [7.882, 5.614, 7.321], [3.874, 9.891, 6.345], [2.011, 6.292, 8.81], [7.64, 6.172, 16.749], [6.606, 6.105, 10.078], [5.508, 2.968, 6.178], [2.95, 5.734, 12.108], [10.183, 0.298, 5.711], [0.75, 9.684, 6.274], [4.953, 0.424, 5.643], [7.721, 7.274, 9.671], [9.308, 1.839, 7.659], [3.191, 3.317, 9.644], [10.152, 0.057, 10.108], [5.54, 3.798, 13.364], [0.666, 5.363, 5.202], [6.073, 1.426, 6.325], [3.725, 6.947, 6.508], [9.153, 5.271, 6.476], [5.13, 4.514, 8.316], [2.451, 4.628, 9.058], [9.446, 3.294, 11.385], [10.303, 4.247, 6.018], [4.221, 5.457, 6.05], [9.854, 3.288, 9.798], [1.008, 0.064, 9.237], [8.896, 9.807, 12.214], [6.318, 4.676, 9.444], [3.804, 10.355, 7.909], [9.614, 1.834, 12.005], [2.442, 7.147, 5.572], [4.506, 8.368, 6.27], [0.769, 9.697, 7.907], [0.193, 8.203, 5.808], [5.979, 8.138, 11.588], [4.551, 7.506, 11.13], [7.91, 7.113, 7.971], [4.909, 0.551, 8.859], [2.506, 8.502, 12.289], [7.689, 4.542, 8.542], [4.024, 2.096, 9.073], [3.37, 6.848, 8.104], [5.729, 9.49, 12.482], [6.802, 8.52, 10.194], [10.006, 0.311, 11.71], [0.821, 6.539, 25.359], [0.813, 2.536, 23.791], [0.821, 5.062, 23.975], [4.319, 1.285, 25.372], [6.099, 3.637, 22.144], [2.363, 10.046, 20.386], [2.571, 5.388, 25.791], [7.797, 2.278, 21.682], [6.11, 6.412, 21.868], [7.622, 6.127, 19.898], [6.069, 3.948, 24.265], [6.071, 0.136, 25.798], [0.818, 1.282, 25.371], [7.817, 10.315, 23.977], [6.134, 8.96, 22.059], [0.762, 0.868, 20.185], [2.591, 3.619, 21.941], [3.645, 1.033, 19.781], [5.94, 4.98, 20.463], [4.205, 2.162, 21.65], [7.82, 6.538, 25.362], [4.316, 7.785, 23.784], [0.819, 10.317, 23.97], [9.431, 4.951, 20.257], [2.568, 2.578, 25.746], [7.814, 2.538, 23.786], [9.547, 1.16, 22.016], [7.928, 7.412, 18.338], [6.072, 7.828, 25.739], [7.818, 1.286, 25.37], [4.32, 10.313, 23.983], [2.569, 3.946, 24.27], [2.233, 1.099, 17.167], [0.578, 8.851, 19.897], [9.894, 6.374, 18.775], [2.603, 8.969, 18.442], [6.069, 9.2, 24.267], [9.568, 9.202, 24.256], [7.586, 2.038, 18.211], [0.812, 2.342, 21.655], [8.399, 0.709, 16.996], [4.32, 6.532, 25.367], [2.563, 7.831, 25.737], [9.562, 2.582, 25.748], [7.815, 7.788, 23.777], [9.637, 10.146, 20.628], [0.036, 0.986, 15.297], [9.57, 5.393, 25.789], [4.318, 5.062, 23.976], [4.495, 3.488, 20.093], [9.57, 7.833, 25.727], [0.771, 7.798, 18.149], [4.316, 2.534, 23.786], [2.568, 9.199, 24.262], [3.647, 7.891, 16.363], [9.47, 3.637, 21.998], [7.983, 8.794, 20.073], [0.766, 3.937, 20.118], [7.948, 7.484, 21.741], [9.57, 0.138, 25.787], [6.07, 5.386, 25.79], [9.332, 9.001, 22.191], [8.15, 0.926, 19.91], [4.411, 7.696, 21.77], [2.565, 0.136, 25.79], [3.922, 2.388, 15.56], [7.819, 5.065, 23.974], [0.822, 7.787, 23.773], [6.066, 2.579, 25.741], [9.567, 3.95, 24.271], [2.506, 1.075, 21.978], [7.314, 3.661, 15.172], [0.094, 4.273, 12.049], [6.019, 1.087, 21.513], [4.492, 8.856, 20.061], [2.041, 2.703, 13.659], [0.895, 9.238, 16.549], [4.369, 5.1, 15.779], [4.469, 10.5, 16.998], [7.931, 3.706, 11.838], [3.609, 0.507, 12.228], [2.593, 0.064, 14.812], [8.843, 7.928, 12.696], [1.304, 3.502, 16.142], [7.639, 3.554, 19.999], [8.832, 9.019, 14.776], [6.239, 10.032, 20.115], [4.405, 7.673, 18.258], [5.916, 2.966, 17.159], [5.152, 5.933, 18.805], [3.067, 3.732, 18.038], [2.76, 8.915, 22.028], [9.483, 6.257, 21.66], [0.866, 6.557, 16.239], [3.667, 6.055, 20.944], [2.266, 6.214, 18.416], [2.718, 4.633, 19.889], [2.459, 5.056, 16.619], [6.248, 8.505, 18.2], [2.912, 9.671, 16.43], [9.582, 9.976, 16.11], [8.903, 3.587, 17.627], [1.756, 5.295, 14.286], [4.161, 1.819, 17.943], [8.474, 4.641, 16.17], [9.319, 8.659, 17.614], [5.95, 1.025, 18.761], [1.737, 1.79, 15.418], [6.952, 7.31, 12.595], [1.88, 4.206, 12.63], [5.299, 3.589, 15.346]]}, "structure_after_r2SCAN": {"cell_angstrom": [10.5, 10.5, 31.0], "elements": "O Si O O O Si Si Si Si O O Si O O Si O O Si O O O Si O O O O O Si Si Si O O O O O Si O Si O Si O O O Si Si O O O Si Si O O Si O Si O O O O O O Si O O Si O O O O O O Si Hf O O Hf O Hf O Hf O O Hf O Hf O O O O O Hf Hf Hf O O Hf O O O Hf O Hf O Hf O O O O Hf Hf Hf Hf O Hf O O O Hf O O O O O Hf O Hf O O O O Hf O O O O Hf O O O O O Hf O O O O O O O O O O O O Zr O O O Zr Zr O O O O O O O O Zr Zr O Ta Ta O O Zr Ta O O Ta O Ta Ta", "tags": "000101101000011110101101111000110100010111000001100111101000011001010111222211211122221111112221221122221111221112222112212122111112211121222211111111111111111111111111111111111111111", "positions_angstrom": [[9.705, 2.914, 5.284], [5.353, 4.503, 6.695], [2.316, 9.972, 5.809], [5.772, 3.644, 10.595], [0.91, 6.389, 7.625], [0.318, 5.874, 14.618], [5.181, 0.299, 11.875], [0.956, 6.766, 6.025], [2.975, 7.126, 11.48], [6.154, 0.969, 7.89], [7.594, 1.298, 5.722], [10.492, 2.656, 8.434], [0.578, 3.699, 7.339], [8.987, 7.163, 10.624], [6.349, 3.174, 12.085], [1.894, 7.028, 10.206], [2.222, 10.077, 10.195], [9.18, 1.547, 6.061], [5.259, 0.044, 10.269], [6.654, 5.392, 6.315], [2.79, 3.119, 11.1], [2.339, 9.998, 11.857], [1.204, 1.643, 8.812], [0.925, 0.042, 12.386], [9.597, 4.791, 14.641], [6.145, 1.554, 12.172], [10.462, 6.936, 13.486], [7.882, 5.614, 7.321], [3.874, 9.891, 6.345], [2.011, 6.292, 8.81], [7.556, 5.714, 16.584], [6.578, 6.082, 10.06], [5.508, 2.968, 6.178], [2.891, 5.656, 12.102], [10.183, 0.298, 5.711], [0.75, 9.684, 6.274], [4.953, 0.424, 5.643], [7.704, 7.244, 9.664], [9.308, 1.839, 7.659], [3.193, 3.294, 9.59], [10.136, 0.028, 10.081], [5.484, 3.715, 13.331], [0.666, 5.363, 5.202], [6.073, 1.426, 6.325], [3.725, 6.947, 6.508], [9.153, 5.271, 6.476], [5.13, 4.514, 8.316], [2.451, 4.616, 9.029], [9.419, 3.214, 11.379], [10.303, 4.247, 6.018], [4.221, 5.457, 6.05], [9.819, 3.25, 9.787], [1.009, 0.056, 9.245], [8.9, 9.678, 12.175], [6.32, 4.646, 9.446], [3.804, 10.355, 7.909], [9.546, 1.744, 11.979], [2.442, 7.147, 5.572], [4.506, 8.368, 6.27], [0.769, 9.697, 7.907], [0.193, 8.203, 5.808], [5.952, 8.063, 11.578], [4.518, 7.44, 11.12], [7.91, 7.113, 7.971], [4.909, 0.551, 8.859], [2.482, 8.441, 12.285], [7.689, 4.542, 8.542], [4.04, 2.089, 9.008], [3.37, 6.848, 8.104], [5.715, 9.418, 12.466], [6.779, 8.482, 10.192], [9.974, 0.226, 11.689], [0.65, 6.051, 25.178], [0.642, 2.049, 23.61], [0.65, 4.574, 23.794], [4.148, 0.797, 25.19], [5.912, 3.159, 21.952], [2.198, 9.614, 20.238], [2.4, 4.9, 25.61], [7.635, 1.812, 21.524], [5.954, 5.945, 21.678], [7.448, 5.672, 19.678], [5.898, 3.46, 24.084], [5.9, -0.352, 25.616], [0.647, 0.794, 25.189], [7.646, 9.827, 23.795], [5.969, 8.5, 21.869], [0.594, 0.443, 20.008], [2.434, 3.148, 21.751], [3.552, 0.541, 19.624], [5.776, 4.519, 20.28], [4.051, 1.699, 21.487], [7.649, 6.05, 25.18], [4.145, 7.298, 23.602], [0.648, 9.829, 23.788], [9.262, 4.503, 20.061], [2.397, 2.09, 25.564], [7.644, 2.05, 23.604], [9.389, 0.683, 21.868], [7.799, 6.991, 18.16], [5.901, 7.34, 25.558], [7.648, 0.798, 25.188], [4.149, 9.825, 23.801], [2.398, 3.458, 24.088], [2.114, 0.799, 17.014], [0.446, 8.436, 19.75], [9.754, 6.002, 18.638], [2.477, 8.603, 18.258], [5.898, 8.712, 24.086], [9.398, 8.714, 24.074], [7.457, 1.675, 18.115], [0.636, 1.897, 21.479], [8.312, 0.36, 16.894], [4.149, 6.045, 25.185], [2.392, 7.343, 25.555], [9.391, 2.094, 25.566], [7.644, 7.3, 23.595], [9.468, 9.703, 20.472], [-0.086, 0.668, 15.166], [9.4, 4.905, 25.608], [4.148, 4.574, 23.795], [4.326, 3.004, 19.888], [9.399, 7.345, 25.545], [0.629, 7.425, 17.999], [4.145, 2.046, 23.605], [2.397, 8.711, 24.08], [3.49, 7.558, 16.164], [9.298, 3.16, 21.789], [7.809, 8.359, 19.878], [0.604, 3.52, 19.954], [7.774, 7.029, 21.558], [9.4, -0.35, 25.606], [5.899, 4.898, 25.608], [9.163, 8.521, 21.999], [8.006, 0.505, 19.759], [4.26, 7.234, 21.596], [2.394, -0.352, 25.609], [3.812, 2.13, 15.392], [7.648, 4.577, 23.792], [0.651, 7.299, 23.591], [5.895, 2.091, 25.559], [9.397, 3.462, 24.089], [2.341, 0.614, 21.794], [7.246, 3.208, 15.105], [0.103, 4.169, 12.002], [5.858, 0.62, 21.332], [4.364, 8.358, 19.858], [1.937, 2.499, 13.551], [0.769, 8.927, 16.412], [4.256, 4.81, 15.774], [4.343, 10.191, 16.815], [7.921, 3.657, 11.846], [3.611, 0.441, 12.225], [2.475, -0.236, 14.667], [8.817, 7.792, 12.682], [1.09, 3.178, 16.004], [7.456, 3.104, 19.832], [8.7, 8.725, 14.654], [6.056, 9.59, 19.936], [4.258, 7.225, 18.066], [5.773, 2.639, 17.095], [4.946, 5.477, 18.655], [2.891, 3.346, 17.887], [2.618, 8.454, 21.833], [9.275, 5.773, 21.488], [0.663, 6.21, 16.16], [3.511, 5.572, 20.826], [2.136, 5.847, 18.272], [2.556, 4.196, 19.764], [2.302, 4.698, 16.509], [6.096, 8.033, 17.961], [2.799, 9.334, 16.28], [9.472, 9.652, 16.006], [8.815, 3.223, 17.548], [1.707, 5.061, 14.264], [4.04, 1.467, 17.854], [8.449, 4.217, 16.026], [9.185, 8.282, 17.454], [5.836, 0.622, 18.589], [1.607, 1.481, 15.289], [6.918, 7.201, 12.552], [1.873, 4.045, 12.59], [5.202, 3.319, 15.31]]}, "run_times": ["melt and quench of 2 cells with the learned potential PET-MAD, 64 runs (183 atoms): 2,191 to 5,471 s each on 4 vCPUs (AMD EPYC, Intel Xeon).", "r²SCAN relaxation, 128 runs (183 atoms): 156 to 1,100 s each on 16 vCPUs (AMD EPYC, Intel Xeon).", "HSE06 single point, 4 runs (183 atoms): 549 to 808 s each on 16 vCPUs (AMD EPYC)."]}